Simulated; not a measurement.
{"formula": "C8H14Cl5InN6O3", "space_group": "P-1", "property": "electric field gradients and quadrupole couplings", "method": {"name": "r²SCAN+rVV10", "program": "dft", "known_error": "In our tests on 74 crystals, 83 quadrupole couplings of various elements lay typically 10% from the measured ones, and within 25% four times in five, though small ones can be far off."}, "notes": ["The gradients are for atoms at rest. Vzz is the tensor's principal value of largest size. A coupling is the size of eQVzz/h, for the isotope's tabulated quadrupole moment Q (Stone, IAEA, INDC(NDS)-0833, 2021). A site's number counts its element's sites in the structure's order.", "Spin–orbit coupling is left out, which can move the gradients at and beside In. In our tests it moved some heavy elements' by next to nothing, and Bi's in Bi₂Se₃ by over half.", "Our tests had no ²H, and no ¹⁴N in a molecule. Where water or a CH₃, NH₃ or NH₄ group turns, a measured coupling is an average, and can be far smaller.", "The remaining notes are on the crystal's structure and ground state.", "In a crystal of molecules, the gap in r²SCAN+rVV10 was typically 35 to 45% narrower than by G₀W₀ in our tests."], "caution": "Some of these results are doubtful; see the notes after them.", "structure": {"cell": {"a": 6.822, "b": 10.424, "c": 12.39, "alpha": 104.35, "beta": 97.89, "gamma": 98.3}, "sites": [["In", "2i", 0.0467, 0.423, 0.264], ["C", "2i", 0.0351, 0.0269, 0.6301], ["C", "2i", 0.0609, 0.8619, 0.1117], ["C", "2i", 0.3341, 0.1799, 0.6341], ["C", "2i", 0.3537, 0.9511, 0.6236], ["C", "2i", 0.3595, 0.0156, 0.1153], ["C", "2i", 0.3789, 0.7864, 0.1033], ["C", "2i", 0.4483, 0.0831, 0.6286], ["C", "2i", 0.4729, 0.9184, 0.1079], ["O", "2i", 0.1192, 0.1617, 0.8865], ["O", "2i", 0.1451, 0.9978, 0.3682], ["O", "2i", 0.24, 0.5782, 0.6501], ["N", "2i", 0.1345, 0.1526, 0.6349], ["N", "2i", 0.1517, 0.9288, 0.6209], ["N", "2i", 0.1602, 0.9878, 0.1162], ["N", "2i", 0.1789, 0.7647, 0.1066], ["N", "2i", 0.4517, 0.8512, 0.6227], ["N", "2i", 0.4794, 0.6873, 0.0995], ["H", "2i", 0.0478, 0.2261, 0.6395], ["H", "2i", 0.0758, 0.0625, 0.1269], ["H", "2i", 0.0743, 0.835, 0.6163], ["H", "2i", 0.1014, 0.6709, 0.1028], ["H", "2i", 0.2272, 0.5071, 0.5793], ["H", "2i", 0.359, 0.5717, 0.7014], ["H", "2i", 0.3793, 0.757, 0.6176], ["H", "2i", 0.3978, 0.2829, 0.6387], ["H", "2i", 0.3677, 0.0603, 0.8919], ["H", "2i", 0.3713, 0.2952, 0.9038], ["H", "2i", 0.4131, 0.5933, 0.0989], ["H", "2i", 0.4215, 0.1195, 0.1215], ["H", "2i", 0.392, 0.8947, 0.3701], ["H", "2i", 0.3986, 0.1335, 0.3795], ["Cl", "2i", 0.1372, 0.4844, 0.8772], ["Cl", "2i", 0.1405, 0.8081, 0.8389], ["Cl", "2i", 0.1876, 0.6569, 0.3827], ["Cl", "2i", 0.1937, 0.3398, 0.4276], ["Cl", "2i", 0.3503, 0.3971, 0.1734]], "relaxed_in": "r²SCAN+rVV10", "starting_structure": "a measured one from the Crystallography Open Database"}, "values": {"sites": {"In": {"Vzz_1e21_V_per_m2": 5.22, "asymmetry": 0.26, "isotope": "115In", "quadrupole_coupling_size_MHz": 97.4, "highest_NQR_line_MHz": 16.2}, "C1": {"Vzz_1e21_V_per_m2": 2.14, "asymmetry": 0.79}, "C2": {"Vzz_1e21_V_per_m2": 2.21, "asymmetry": 0.77}, "C3": {"Vzz_1e21_V_per_m2": -3.77, "asymmetry": 0.86}, "C4": {"Vzz_1e21_V_per_m2": -3.1, "asymmetry": 0.95}, "C5": {"Vzz_1e21_V_per_m2": -3.77, "asymmetry": 0.87}, "C6": {"Vzz_1e21_V_per_m2": -3.08, "asymmetry": 0.99}, "C7": {"Vzz_1e21_V_per_m2": -1.49, "asymmetry": 0.48}, "C8": {"Vzz_1e21_V_per_m2": -1.4, "asymmetry": 0.45}, "O1": {"Vzz_1e21_V_per_m2": -13.5, "asymmetry": 0.54, "isotope": "17O", "quadrupole_coupling_size_MHz": 8.36, "highest_NQR_line_MHz": 2.39}, "O2": {"Vzz_1e21_V_per_m2": -13.5, "asymmetry": 0.55, "isotope": "17O", "quadrupole_coupling_size_MHz": 8.36, "highest_NQR_line_MHz": 2.38}, "O3": {"Vzz_1e21_V_per_m2": -12.8, "asymmetry": 0.8, "isotope": "17O", "quadrupole_coupling_size_MHz": 7.95, "highest_NQR_line_MHz": 2.17}, "N1": {"Vzz_1e21_V_per_m2": -5.58, "asymmetry": 0.49, "isotope": "14N", "quadrupole_coupling_size_MHz": 2.76, "highest_NQR_line_MHz": 2.41}, "N2": {"Vzz_1e21_V_per_m2": -6.36, "asymmetry": 0.43, "isotope": "14N", "quadrupole_coupling_size_MHz": 3.15, "highest_NQR_line_MHz": 2.7}, "N3": {"Vzz_1e21_V_per_m2": -5.57, "asymmetry": 0.48, "isotope": "14N", "quadrupole_coupling_size_MHz": 2.75, "highest_NQR_line_MHz": 2.39}, "N4": {"Vzz_1e21_V_per_m2": -6.35, "asymmetry": 0.48, "isotope": "14N", "quadrupole_coupling_size_MHz": 3.14, "highest_NQR_line_MHz": 2.73}, "N5": {"Vzz_1e21_V_per_m2": -6.3, "asymmetry": 0.43, "isotope": "14N", "quadrupole_coupling_size_MHz": 3.12, "highest_NQR_line_MHz": 2.67}, "N6": {"Vzz_1e21_V_per_m2": -6.31, "asymmetry": 0.44, "isotope": "14N", "quadrupole_coupling_size_MHz": 3.12, "highest_NQR_line_MHz": 2.68}, "H1": {"Vzz_1e21_V_per_m2": 2.86, "asymmetry": 0.19, "isotope": "2H", "quadrupole_coupling_size_MHz": 0.197, "highest_NQR_line_MHz": 0.157}, "H2": {"Vzz_1e21_V_per_m2": 2.88, "asymmetry": 0.18, "isotope": "2H", "quadrupole_coupling_size_MHz": 0.199, "highest_NQR_line_MHz": 0.158}, "H3": {"Vzz_1e21_V_per_m2": 2.98, "asymmetry": 0.2, "isotope": "2H", "quadrupole_coupling_size_MHz": 0.206, "highest_NQR_line_MHz": 0.164}, "H4": {"Vzz_1e21_V_per_m2": 2.86, "asymmetry": 0.2, "isotope": "2H", "quadrupole_coupling_size_MHz": 0.198, "highest_NQR_line_MHz": 0.158}, "H5": {"Vzz_1e21_V_per_m2": 3.49, "asymmetry": 0.12, "isotope": "2H", "quadrupole_coupling_size_MHz": 0.241, "highest_NQR_line_MHz": 0.188}, "H6": {"Vzz_1e21_V_per_m2": 3.56, "asymmetry": 0.11, "isotope": "2H", "quadrupole_coupling_size_MHz": 0.246, "highest_NQR_line_MHz": 0.191}, "H7": {"Vzz_1e21_V_per_m2": 3.27, "asymmetry": 0.18, "isotope": "2H", "quadrupole_coupling_size_MHz": 0.226, "highest_NQR_line_MHz": 0.18}, "H8": {"Vzz_1e21_V_per_m2": 2.77, "asymmetry": 0.06, "isotope": "2H", "quadrupole_coupling_size_MHz": 0.191, "highest_NQR_line_MHz": 0.147}, "H9": {"Vzz_1e21_V_per_m2": 2.8, "asymmetry": 0.08, "isotope": "2H", "quadrupole_coupling_size_MHz": 0.193, "highest_NQR_line_MHz": 0.149}, "H10": {"Vzz_1e21_V_per_m2": 3.24, "asymmetry": 0.17, "isotope": "2H", "quadrupole_coupling_size_MHz": 0.224, "highest_NQR_line_MHz": 0.177}, "H11": {"Vzz_1e21_V_per_m2": 3.36, "asymmetry": 0.18, "isotope": "2H", "quadrupole_coupling_size_MHz": 0.232, "highest_NQR_line_MHz": 0.184}, "H12": {"Vzz_1e21_V_per_m2": 2.71, "asymmetry": 0.05, "isotope": "2H", "quadrupole_coupling_size_MHz": 0.187, "highest_NQR_line_MHz": 0.143}, "H13": {"Vzz_1e21_V_per_m2": 2.79, "asymmetry": 0.08, "isotope": "2H", "quadrupole_coupling_size_MHz": 0.193, "highest_NQR_line_MHz": 0.148}, "H14": {"Vzz_1e21_V_per_m2": 3.28, "asymmetry": 0.15, "isotope": "2H", "quadrupole_coupling_size_MHz": 0.227, "highest_NQR_line_MHz": 0.179}, "Cl1": {"Vzz_1e21_V_per_m2": 11.9, "asymmetry": 0.21, "Vzz_axis": "at 77° to the line to its nearest atom, an H", "isotope": "35Cl", "quadrupole_coupling_size_MHz": 23.5, "highest_NQR_line_MHz": 11.8}, "Cl2": {"Vzz_1e21_V_per_m2": 11.0, "asymmetry": 0.29, "Vzz_axis": "at 71° to the line to its nearest atom, an H", "isotope": "35Cl", "quadrupole_coupling_size_MHz": 21.7, "highest_NQR_line_MHz": 11.0}, "Cl3": {"Vzz_1e21_V_per_m2": 11.1, "asymmetry": 0.25, "Vzz_axis": "at 72° to the line to its nearest atom, an H", "isotope": "35Cl", "quadrupole_coupling_size_MHz": 22.0, "highest_NQR_line_MHz": 11.1}, "Cl4": {"Vzz_1e21_V_per_m2": 9.75, "asymmetry": 0.26, "Vzz_axis": "at 70° to the line to its nearest atom, an H", "isotope": "35Cl", "quadrupole_coupling_size_MHz": 19.3, "highest_NQR_line_MHz": 9.74}, "Cl5": {"Vzz_1e21_V_per_m2": 10.7, "asymmetry": 0.13, "Vzz_axis": "towards a neighbouring In", "isotope": "35Cl", "quadrupole_coupling_size_MHz": 21.2, "highest_NQR_line_MHz": 10.6}}}, "ground_state": {"method": "r²SCAN+rVV10", "program": "dft", "energy_above_hull_meV_per_atom": 85, "magnetic_order": "none"}, "notes_on_the_results": {"notes": ["By Löwdin's projections, Cl1's p orbital along the axis of Vzz holds 1.71 electrons, and the two across it 1.92 each on average; Cl2's p orbital along the axis of Vzz holds 1.72 electrons, and the two across it 1.92 each on average; Cl3's p orbital along the axis of Vzz holds 1.72 electrons, and the two across it 1.92 each on average. These counts move charge from anions to cations, so they compare only between sites with like neighbours, and to about 0.03 electron. In our tests such counts followed large changes of a gradient, but not always those of about 10%.", "Where the asymmetry is near 1, Vzz's sign and axis say little."]}, "run_times": {"this_property": ["r²SCAN+rVV10 single point with electric field gradients (74 atoms, 60 k-points): 48 s on 16 vCPUs (Intel Xeon).", "r²SCAN+rVV10 single point (74 atoms, 60 k-points): 62 s on 16 vCPUs (AMD EPYC).", "Together these used 29 vCPU-minutes."]}}